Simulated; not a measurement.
{"formula": "La5PTe4", "space_group": "I4/mmm", "property": "relaxed structure and formation energy", "method": {"name": "r²SCAN+rVV10", "program": "dft"}, "notes": ["A learned potential took the relaxation's first steps, and DFT finished it. No distortion of lower symmetry was looked for, except any that an order of spins or orbitals brings, so the crystal may be unstable against one.", "The values with spin–orbit coupling rest on a further run, with no atom moved. All the others leave it out.", "The hull is built from a list of measured and predicted phases of these elements, in the same method. Most of those were relaxed by a learned potential and then loosely by DFT, which in a few left the potential's cell as it was.", "The states at the Fermi level are averaged over about 0.1 eV.", "A label such as La1 counts that element's sites, in the structure's order.", "The formation energy is relative to double hcp La, black P (measured enthalpies usually start from red P or else from white P, which lies higher) and trigonal Te.", "Our list of phases has no other structure of this formula, so none was compared."], "values": {"formation_energy_eV_per_atom": -1.838, "energy_above_hull_meV_per_atom": 36, "cohesive_energy_eV_per_atom": 5.31, "band_gap_eV": 0.0, "states_at_fermi_level_per_eV_per_atom": 0.54, "unenhanced_sommerfeld_coefficient_mJ_per_K2_per_mol_of_atoms": 1.27, "density_g_per_cm3": 6.32, "volume_Å3_per_atom": 32.49, "magnetic_order": "none", "formation_energy_with_spin_orbit_eV_per_atom": -1.834, "band_gap_with_spin_orbit_eV": 0.0, "states_at_fermi_level_with_spin_orbit_per_eV_per_atom": 0.54, "dimensions_of_bonding": 3, "is_polar": false, "nearest_neighbours_Å": {"La–P": 2.89, "La–Te": 3.2}, "neighbours": {"La1": "4 P at 3.18 Å and 2 Te at 3.24 Å [LaP₄Te₂ octahedron]", "La2": "6 Te (4 at 3.20, 1 at 3.25 and 1 at 3.30 Å) [LaTe₆ octahedron, angles 85 to 95°]", "La3": "1 P at 2.89 Å and 5 Te (4 at 3.20 and 1 at 3.35 Å) [LaPTe₅ octahedron, angles 84 to 96°]", "P": "6 La (2 at 2.89 and 4 at 3.18 Å)", "Te1": "6 La (4 at 3.20, 1 at 3.24 and 1 at 3.30 Å)", "Te2": "6 La (4 at 3.20, 1 at 3.25 and 1 at 3.35 Å)"}, "lowest_mixture_of_other_formulas": [{"formula": "La6PTe5", "space_group": "C2/m", "share_of_atoms": 0.9, "formation_energy_eV_per_atom": -1.871, "structure_is_from": "Alexandria"}, {"formula": "La2PTe", "space_group": "R-3m", "share_of_atoms": 0.1, "formation_energy_eV_per_atom": -1.913, "structure_is_from": "Alexandria"}], "energy_above_that_mixture_meV_per_atom": 36}, "structure": {"cell": {"a": 4.502, "c": 32.069}, "sites": [["La", "2a", 0, 0, 0], ["La", "4e", 0, 0, 0.204], ["La", "4e", 0, 0, 0.4098], ["P", "2b", 0, 0, 0.5], ["Te", "4e", 0, 0, 0.101], ["Te", "4e", 0, 0, 0.3052]], "relaxed_in": "r²SCAN+rVV10", "before_relaxation": {"source": "a calculated one from the Alexandria database", "space_group": "I4/mmm", "cell": {"a": 4.515, "c": 32.15}, "sites": [["La", "2a", 0, 0, 0], ["La", "4e", 0, 0, 0.204], ["La", "4e", 0, 0, 0.4102], ["P", "2b", 0, 0, 0.5], ["Te", "4e", 0, 0, 0.1011], ["Te", "4e", 0, 0, 0.3052]]}}, "notes_on_the_results": {"notes": ["Through its 4 P and 2 Te, La1 shares edges with 12 La, and corners with 6 La (La–P/Te–La 180°). Through its 6 Te, La2 shares edges with 12 La, and corners with 6 La (La–Te–La 169 to 180°). Through its 1 P and 5 Te, La3 shares edges with 12 La, and corners with 6 La (La–P/Te–La 168 to 180°).", "No lower state came from starting with parallel or opposed spins."], "on_the_method": {"known_error": "On compounds with a large volume per atom in our tests, it missed measured formation enthalpies by 0.06 eV per atom and volumes by 1.7% on average. Its competing phases and elements may have used any of our builds. Put on one zero, their energies agreed within 0.13 meV per atom in nine of ten, but about one magnetic run in fifty ended in another state."}}, "run_times": {"relaxation_and_ground_state": ["The learned potential PET-MAD, first guess at the structure, which DFT may not use (10 atoms): 10 s on 4 vCPUs (AMD EPYC).", "r²SCAN+rVV10 single point, 9 runs (10 atoms): from 10 s (128 k-points, light settings) to 31 s (128 k-points, spin-polarised, light settings) on 4 vCPUs (AMD EPYC), summing to 2.8 min.", "r²SCAN+rVV10 single point, 3 runs (20 atoms, spin-polarised, light settings): from 14 s (64 k-points) to 18 s (100 k-points) on 16 vCPUs (AMD EPYC), summing to 47 s.", "r²SCAN+rVV10 relaxation (10 atoms, 128 k-points, 5 steps): 13 s on 16 vCPUs (AMD EPYC).", "r²SCAN+rVV10 single point with band energies (10 atoms, 144 k-points, bands at 91 k-points): 17 s on 16 vCPUs (AMD EPYC).", "r²SCAN+rVV10 single point with density of states (10 atoms, 81 k-points, 648-point k-mesh for the density of states): 13 s on 16 vCPUs (AMD EPYC).", "r²SCAN+rVV10+SOC single point with density of states (10 atoms, 81 k-points, 648-point k-mesh for the density of states): 30 s on 16 vCPUs (AMD EPYC).", "Together these used 44 vCPU-minutes."]}}